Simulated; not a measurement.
{"formula": "VFeAu", "space_group": "I4mm", "property": "electric field gradients and quadrupole couplings", "method": {"name": "r²SCAN", "program": "dft", "known_error": "These runs use the DFT code's usual PAW data, as the ground state did."}, "notes": ["The gradients are for atoms at rest. Vzz is the tensor's principal value of largest size. A coupling is the size of eQVzz/h, for the isotope's tabulated quadrupole moment Q (Stone, IAEA, INDC(NDS)-0833, 2021).", "Spin–orbit coupling is left out, which can move the gradients at and beside Au. In our tests it moved some heavy elements' by next to nothing, and Bi's in Bi₂Se₃ by over half.", "The gradients are those of the magnetic state, whose order, uneven filling of the orbitals or slight distortion can give a site a gradient or an asymmetry that the structure's symmetry forbids. Where it makes a site's atoms differ, the largest is given. An NQR line leaves out the hyperfine field of that order, which would split it.", "The remaining notes are on the crystal's structure and ground state.", "r²SCAN puts the magnetic metals Cr, Fe and Co too low in energy beside many of their compounds, so one that has been made can seem unstable, most of all where that element is among its competing phases.", "r²SCAN can give a metal moments that are too large, or that the real one lacks, and can choose the wrong order.", "r²SCAN's large moments on V made several metals' volumes over 5% too large in our tests."], "caution": "Some of these results are doubtful; see the notes after them.", "structure": {"cell": {"a": 3.165, "c": 8.741}, "sites": [["V", "2a", 0, 0, 0], ["Fe", "2a", 0, 0, 0.3633], ["Au", "2a", 0, 0, 0.6836]], "relaxed_in": "r²SCAN", "starting_structure": "a calculated one from the Alexandria database"}, "values": {"sites": {"V": {"Vzz_1e21_V_per_m2": 0.52, "asymmetry": 0.0, "isotope": "51V", "quadrupole_coupling_size_MHz": 0.658, "highest_NQR_line_MHz": 0.141}, "Fe": {"Vzz_1e21_V_per_m2": 0.22, "asymmetry": 0.0}, "Au": {"Vzz_1e21_V_per_m2": -17.8, "asymmetry": 0.0, "Vzz_axis": "along c (along its bonds to Fe and V)", "isotope": "197Au", "quadrupole_coupling_size_MHz": 235, "highest_NQR_line_MHz": 118}}}, "ground_state": {"method": "r²SCAN", "program": "dft", "energy_above_hull_meV_per_atom": 88, "magnetic_order": "ferrimagnetic"}, "notes_on_the_results": {"notes": ["By Löwdin's projections in the DFT code, Au's d orbitals hold 9.61 electrons, and dxy + dx²−y² − (dxz + dyz)/2 − dz² is +0.06, with z along the axis of Vzz. These counts move charge from anions to cations, so they compare only between sites with like neighbours, and to about 0.03 electron. A positive imbalance makes Vzz more positive, but uneven p orbitals, which aren't counted, often outweigh it.", "The gradient at Au is less sure than the known error says. Those of linear gold(I) were 11 to 38% too small, and those of square-planar gold(III) up to 1.9 mm/s off, most of all where the measured one is near zero.", "At V and Fe, a coarser mesh of k-points may change the gradient by up to a quarter, or by 0.04 × 10²¹ V/m² where it is small."]}, "run_times": {"this_property": ["r²SCAN single point with electric field gradients (3 atoms, 23,328 k-points, spin-polarised): 53 s on 16 vCPUs (Intel Xeon).", "r²SCAN single point with electric field gradients on a coarser k-mesh as a check (3 atoms, 9,000 k-points, spin-polarised): 3.2 min on 4 vCPUs (Intel Xeon).", "r²SCAN single point (3 atoms, 5,400 k-points, spin-polarised): 74 s on 4 vCPUs (Intel Xeon).", "Together these used 32 vCPU-minutes."]}}